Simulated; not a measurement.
{"formula": "SrCr5S8", "space_group": "Cm", "property": "plasma frequency and Fermi velocity", "method": {"name": "r²SCAN", "program": "The DFT code and BoltzTraP2 26.3.1", "known_error": "In our tests on 28 metals, its plasma frequencies missed the measured ones by 13% in the median and were mostly too high, most of all in the magnets Fe and FeSn, at 1.7 and 2.6 times the measured."}, "notes": ["BoltzTraP2 interpolated the bands from 700 irreducible k-points. The sums over the Fermi surface are at 300 K, without spin–orbit coupling. The plasma frequency is Drude's, unscreened. All electrons are taken to have one mean free path λ, which isn't calculated. Correlations that make electrons heavier are left out.", "These are the figures of the magnetic order that is given, and can change much with that order.", "The remaining notes are on the crystal's structure and ground state.", "Without a U, r²SCAN can turn an insulating sulfide or selenide with moments into a metal, as r²SCAN did GaV₄S₈ in our tests, though most such metals had no gap in HSE06 either.", "r²SCAN can give a metal moments that are too large, or that the real one lacks, and can choose the wrong order.", "r²SCAN's large moments on Cr made several metals' volumes over 5% too large in our tests."], "caution": "The crystal's structure or ground state is in some doubt; see the notes after the results.", "structure": {"cell": {"a": 17.784, "b": 3.552, "c": 8.408, "beta": 106.62}, "sites": [["Sr", "2a", 0, 0, 0], ["Cr", "2a", 0.1325, 0, 0.4738], ["Cr", "2a", 0.1852, 0, 0.8495], ["Cr", "2a", 0.478, 0, 0.5098], ["Cr", "2a", 0.774, 0, 0.1764], ["Cr", "2a", 0.8223, 0, 0.5458], ["S", "2a", 0.053, 0, 0.6645], ["S", "2a", 0.2428, 0, 0.3588], ["S", "2a", 0.3135, 0, 0.0298], ["S", "2a", 0.4005, 0, 0.7081], ["S", "2a", 0.552, 0, 0.3092], ["S", "2a", 0.6441, 0, 0.0028], ["S", "2a", 0.713, 0, 0.6645], ["S", "2a", 0.9021, 0, 0.3633]], "relaxed_in": "r²SCAN", "starting_structure": "a calculated one from the Alexandria database"}, "values": {"plasma_frequency_eV": 0.49, "rms_fermi_velocity_1e5_m_per_s": 0.88, "resistivity_times_mean_free_path_1e-16_ohm_m2": 202, "lowest_plasma_frequency_eV": 0.34, "highest_plasma_frequency_eV": 0.62, "resistivity_times_mean_free_path_along_best_axis_1e-16_ohm_m2": 130, "resistivity_times_mean_free_path_along_worst_axis_1e-16_ohm_m2": 375, "spin_polarisation_of_current_percent": 99}, "ground_state": {"method": "r²SCAN", "program": "dft", "energy_above_hull_meV_per_atom": 35, "magnetic_order": "ferrimagnetic", "kind_of_order_is_decided_in_this_method": false}, "notes_on_the_results": {"notes": ["The plasma frequency is 0.62 eV along b, 0.48 at 7° from the normal to the ab plane and 0.34 at 7° from a, with a root mean square of 0.49.", "The resistivity times λ is 130 × 10⁻¹⁶ Ω m² along b, 221 at 8° from the normal to the ab plane and 375 at 8° from a, with a harmonic mean of 202.", "The mean plasma frequency is 0.49 eV for the majority spin and 0.03 eV for the minority spin, which add in squares. In these sums the two spins have 0.22 and 0.00 states per eV and atom. With one relaxation time, the current's spin polarisation is 99%, in favour of the majority spin.", "The remaining notes are on the crystal's structure and ground state.", "The magnetic order is undecided, since the lowest states are too close to rank with confidence.", "The ground state's Fermi level lies about 0.3 eV above a gap of about 0.6 eV, with 1 electron between them for every 14 atoms."]}, "run_times": {"this_property": ["r²SCAN single point with band energies, 6 runs (14 atoms, 480 k-points, spin-polarised): from 50 s (bands at 104 k-points) to 1.9 min (bands at 320 k-points) on 16 vCPUs (AMD EPYC), summing to 7.6 min.", "BoltzTraP2, band interpolation and Boltzmann transport, 3 runs (14 atoms, 6 bands): from 3 s (104 irreducible k-points) to 4 s (700 irreducible k-points) on 4 vCPUs (Intel Xeon), summing to 10 s.", "Together these used 2.0 vCPU-hours."]}}